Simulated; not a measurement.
{"formula": "Mg5InGa", "space_group": "P4/mmm", "property": "relaxed structure and formation energy", "method": {"name": "r²SCAN", "program": "dft", "known_error": "On alloys and other crystals with few anions or none in our tests, it missed measured formation enthalpies by 0.05 eV per atom and volumes by 1.5% on average. Its competing phases and elements may have used any of our builds. Put on one zero, their energies agreed within 0.13 meV per atom in nine of ten, but about one magnetic run in fifty ended in another state."}, "notes": ["A learned potential took the relaxation's first steps, and DFT finished it. No distortion of lower symmetry was looked for, except any that an order of spins or orbitals brings, so the crystal may be unstable against one.", "The hull is built from a list of measured and predicted phases of these elements, in the same method. Most of those were relaxed by a learned potential and then loosely by DFT, which in a few left the potential's cell as it was.", "The states at the Fermi level are averaged over about 0.1 eV.", "A label such as Mg1 counts that element's sites, in the structure's order.", "The formation energy is relative to hcp Mg, tetragonal In and α-Ga.", "Our list of phases has no other structure of this formula, so none was compared."], "structure": {"cell": {"a": 4.542, "c": 7.613}, "sites": [["Mg", "1a", 0, 0, 0], ["Mg", "4i", 0, 0.5, 0.2921], ["In", "1c", 0.5, 0.5, 0], ["Ga", "1d", 0.5, 0.5, 0.5]], "relaxed_in": "r²SCAN", "before_relaxation": {"source": "a calculated one from the Alexandria database", "space_group": "P4/mmm", "cell": {"a": 4.589, "c": 7.639}, "sites": [["Mg", "1a", 0, 0, 0], ["Mg", "4i", 0, 0.5, 0.2917], ["In", "1c", 0.5, 0.5, 0], ["Ga", "1d", 0.5, 0.5, 0.5]]}}, "values": {"formation_energy_eV_per_atom": -0.083, "energy_above_hull_meV_per_atom": 49, "cohesive_energy_eV_per_atom": 2.05, "band_gap_eV": 0.0, "states_at_fermi_level_per_eV_per_atom": 0.3, "unenhanced_sommerfeld_coefficient_mJ_per_K2_per_mol_of_atoms": 0.71, "density_g_per_cm3": 3.24, "volume_Å3_per_atom": 22.43, "magnetic_order": "none", "dimensions_of_bonding": 3, "is_polar": false, "nearest_neighbours_Å": {"Mg–Ga": 2.77, "Mg–Mg": 3.16, "Mg–In": 3.18}, "neighbours": {"Mg1": "8 Mg at 3.18 Å and 4 In at 3.21 Å [cuboctahedron]", "Mg2": "2 Ga at 2.77 Å (110° apart), 7 Mg (1 at 3.16, 2 at 3.18 and 4 at 3.21 Å) and 2 In at 3.18 Å", "In": "12 Mg (8 at 3.18 and 4 at 3.21 Å) [cuboctahedron]", "Ga": "8 Mg at 2.77 Å [cube]"}, "shortest_distances_of_other_pairs_Å": {"In–Ga": 3.81}, "lowest_mixture_of_other_formulas": [{"formula": "Mg5Ga2", "space_group": "Ibam", "share_of_atoms": 0.4, "formation_energy_eV_per_atom": -0.142, "structure_is_from": "the Materials Project"}, {"formula": "Mg3In", "space_group": "Pm-3m", "share_of_atoms": 0.343, "formation_energy_eV_per_atom": -0.111, "structure_is_from": "the Materials Project"}, {"formula": "Mg6In2Ga", "space_group": "P-62m", "share_of_atoms": 0.257, "formation_energy_eV_per_atom": -0.145, "structure_is_from": "Alexandria"}], "energy_above_that_mixture_meV_per_atom": 49}, "notes_on_the_results": {"notes": ["No moments survive from a start with parallel spins."]}, "run_times": {"relaxation_and_ground_state": ["The learned potential PET-MAD, first guess at the structure, which DFT may not use (7 atoms): 14 s on 4 vCPUs (AMD EPYC).", "r²SCAN single point, 4 runs (7 atoms): from 6 s (192 k-points, light settings) to 10 s (576 k-points) on 4 vCPUs (Intel Xeon), summing to 32 s.", "r²SCAN relaxation (7 atoms, 256 k-points, 7 steps): 17 s on 4 vCPUs (Intel Xeon).", "r²SCAN relaxation (7 atoms, 576 k-points, 5 steps): 8 s on 16 vCPUs (Intel Xeon).", "r²SCAN single point with band energies (7 atoms, 294 k-points, bands at 129 k-points): 11 s on 4 vCPUs (Intel Xeon).", "Together these used 7.1 vCPU-minutes."]}}